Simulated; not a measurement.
{"title": "the first reaction of Cl₂ near the Si–Ge dimer bond of (*Ge)₂(*GeCl)SiCl, on Si₀.₅Ge₀.₅(100)-(2×1), with one Cl on each dimer atom, at site 4", "sort": "an etchant's first reaction at a bond", "process": "chemical etching, by neutral molecules or atoms in a vacuum, with no ions, light or solvent", "equation": "the surface + Cl₂(g) → Cl (held as an anion, with a Bader charge of -0.5, near the surface but with no covalent bond to it) + Cl (on its neighbour Ge50 and the site's own Si53), with the surface's Ge50–Si53 (the named bond) parted", "notation": "A star marks an atom that is bound to the rest of the solid, a dot a dangling bond, and (g) one molecule or atom in the gas.", "surface": "Si₀.₅Ge₀.₅(100)-(2×1), with one Cl on each dimer atom.", "molecules": ["Cl₂, chlorine"], "method": {"slab": "The slab was cut from the bulk crystal, with 7 atomic layers and an H-capped back. The lowest 2 layers and their H are held. For this record DFT relaxed all but the 32 held atoms of the slab's 80 (Ge₂₈Si₂₈H₁₆Cl₈), in a periodic cell of 11.07 by 11.07 Å at 90° (1.22 nm²) that is 27.5 Å high. The cell's sides and the held atoms' places were set beforehand, with our DFT code, another plane-wave PAW code.", "dft": "Plane-wave PAW DFT in VASP 6.6.1, with a cutoff of 500 eV, a 2×2 mesh of k-points shifted from Γ by 0.5 and 0.5 of a step, Gaussian smearing of 0.01 eV and a dipole correction. Each gas is one molecule in a box, at the same cutoff. The PAW datasets are VASP's Cl_h, Ge_GW, Ge_d, H_GW and Si, whose projectors are applied in real space on slabs. Of an element's two, the one with the d shell as valence is for its atoms in the bonds that the search named, those that leave, those bound to N, O or F before the step, and a gas's. Structures were converged on r²SCAN+rVV10's own forces, to 0.03 eV/Å unless a doubt says otherwise, by our optimiser, in which a learned potential only chooses the next point. Each energy is then a single point from a fresh start, with its total moment held at a whole number. Where a closed shell on a slab had orbitals that polarise easily, or a narrow gap, a start with opposed moments was tried too, and a triplet if that won, if the gap was narrow or, in r²SCAN+rVV10, if one atom had filled and empty levels close together. A molecule with a small gap was tried at other total moments. Other methods began from r²SCAN+rVV10's moments, and on a slab kept an open shell's total. The lowest state is given, and that search can miss a lower one. The values in HSE06-D3(BJ), rev-vdW-DF2 and RPBE are such single points on r²SCAN+rVV10's structures, and not those methods' own minima or saddles. RPBE has no dispersion term, so can put a state that dispersion binds, as it does a large adsorbed molecule, far too high. Short launches in RPBE start each run, seed its spins, and print the charges of r²SCAN+rVV10's orbitals, which they then hold still. Their energies and forces, of which VASP can warn, aren't used. HSE06's exact exchange is on VASP's coarser grid (PRECFOCK = Fast), which by an estimate puts about 1% of such cases off by 0.02 to 0.05 eV, or over 10% of a small value.", "search": "Paths were searched with the potential PET-MAD (PET-MAD-S 1.6, learned from r²SCAN without spin), with D3(BJ) added. From 3 choices of reacting atoms it relaxed 106 poses with the bonds half made, tried to climb from 17 of them to saddles, and drove the bonds from 10 other starts, and found 10 paths, repeats included. The choices were of these sorts: end on; side on. 3 of the lowest paths were then tried in DFT. The record gives one that runs downhill from the gas if there is one, and otherwise the lowest, preferring those without side reactions. Each saddle has a negative curvature in DFT, and was followed down on both sides. A lower path, or another reaction altogether, may exist. Any barrier between the gas and the path's start wasn't searched for in DFT. Beside those counts, a second search from 36 new starts, with another learned potential, offered DFT no further path. Paths that begin after some other reaction were refused.", "clusters": "A value “on a cluster” is the slab's in HSE06-D3(BJ), plus the named method's less HSE06-D3(BJ)'s on H12Cl4Ge5Si4, which is cut from each structure around the reacting atoms, with H on its 12 cut bonds. A gas is its own cluster. Those runs are PySCF's, all-electron and scalar-relativistic (X2C), with density fitting and no counterpoise correction. The functionals are in x2c-TZVPPall with added diffuse functions, and the VV10 and rVV10 terms are evaluated on densities that were converged without them. Whatever the cluster leaves out, such as most of a molecule's binding by dispersion, stays the hybrid's. As a test of the cut, the change from r²SCAN+rVV10 to HSE06-D3(BJ) in the barrier differs by 0.02 eV between cluster and slab, or 4% of that value. In six steps of deposition, ωB97M-V's values on a cluster lay a mean 0.07 eV (6%) from its values on the whole slab in our DFT code, mostly binding more, and 0.19 eV (25%) for one adsorption.", "zero_point_terms": "They are harmonic, from the vibrations of 7 atoms at and around the reacting bonds, with all the others held. DFT's are from central differences of 0.03 Å, which soften the turning of an X–H, so that a free H₂'s or HF's reads up to about 200i cm⁻¹. "}, "known_errors": ["Where 17 saddles from the same search were set against experiments, mostly for small molecules on silicon and metals, r²SCAN+rVV10's energy from the gas was off by 0.38 eV on average (70% of their mean size), and too low in 16. Against seven measured activation energies of eliminations from silanes, halodisilanes and germanes in the gas, r²SCAN+rVV10 with zero-point terms was off by 0.18 eV on average (8%), and missed our mark on the changes between like reactions (0.28 eV off, or about 100% of their mean size). On those molecules ωB97M-V (7%) and CCSD(T) (5%) met our marks. The highest step of one atom's removal didn't predict the measured activation energies of eight whole etches of Si and SiO₂, and missed our mark. Three of those, all by halogens or their atoms, had a stage for which no path to a stable product was found, and the other five were off by 0.8 eV on average (about 80%). These checks, and any counts of repeated searches, are from calculations in our DFT code, another code. The quickest 26 of 28 steps that were searched afresh in both codes had the same sort of outcome, though in one a search found only a part of the path. Their r²SCAN+rVV10 barriers and other energies differed by a mean 0.018 eV (under 2%), and by at most 0.05 eV but for two reaction energies (0.13 and 0.28 eV), whose searches probably found different products. The other 2 weren't compared.", "In a random 44 steps with a whole barrier, a harder search from another seed moved that by a mean 0.04 eV (3%), and lowered no highest saddle by over 0.05 eV, but in two it found only a barrier 0.3 or 0.5 eV (5 or 48%) higher. Of eight with a partial or stray path, it lowered one by 1.05 eV (75% of those barriers' mean). Of 11 with no barrier, it gave a saddle in one. ", "Energies are electronic ones, extrapolated to no smearing, with no zero-point, thermal or entropy terms and no spin–orbit coupling. They hold for this slab and coverage, and the slab's size wasn't varied for this case.", "Only this bond was searched, so the etchant may react more easily at another. "], "doubts": ["The alloy is one random arrangement, with each layer half Ge and every dimer Si–Ge, whereas Ge gathers at a real face.", "Some of these results are doubtful; see the notes after them."], "reacting_bonds": {"mechanism_searched": "A search for the cleavage of just this bond found no path from the whole etchant and surface. So this one asked only for one Cl–Cl bond's parting beside it, and the equation tells what followed.", "how_the_search_began": "end on", "bonds_to_break": ["Cl81–Cl82"], "pairs_that_the_search_drew_together": ["Ge50–Cl81"]}, "outcome": "One saddle was found on the path.", "values": [{"quantity": "barrier", "definition": "The energy of the saddle less that of the path's start.", "eV": {"r²SCAN+rVV10": 0.55, "HSE06-D3(BJ)": 0.71, "rev-vdW-DF2": 0.43, "RPBE": 1.05, "ωB97M-V on a cluster": 0.93}, "agreement": "The slab's 3 methods with dispersion span 0.28 eV, or 51% of r²SCAN+rVV10's value.", "zero_point_term_to_add_eV": {"r²SCAN+rVV10": 0.0}}, {"quantity": "saddle's energy from the gas", "definition": "The energy of the saddle less that of the reactants apart. It's negative where the saddle lies below the gas's level.", "eV": {"r²SCAN+rVV10": 0.34, "HSE06-D3(BJ)": 0.5, "rev-vdW-DF2": 0.22, "RPBE": 1.15, "ωB97M-V on a cluster": 0.76}, "agreement": "The slab's 3 methods with dispersion agree on the sign, and span 0.28 eV, or 82% of r²SCAN+rVV10's value. RPBE, without dispersion, has the same sign as r²SCAN+rVV10.", "zero_point_term_to_add_eV": {"r²SCAN+rVV10": 0.01}}, {"quantity": "reverse barrier", "definition": "The energy of the saddle less that of the path's end.", "eV": {"r²SCAN+rVV10": 0.61, "HSE06-D3(BJ)": 0.5, "rev-vdW-DF2": 0.5, "RPBE": 0.4, "ωB97M-V on a cluster": 0.5}, "agreement": "The slab's 3 methods with dispersion span 0.11 eV, or 18% of r²SCAN+rVV10's value.", "zero_point_term_to_add_eV": {"r²SCAN+rVV10": -0.02}}, {"quantity": "largest rise", "definition": "Each method's own largest rise from one state to a later one, between the reactants and the products, among the states that it calculated. In r²SCAN+rVV10 it's from the path's start to the saddle.", "eV": {"r²SCAN+rVV10": 0.55, "HSE06-D3(BJ)": 0.71, "rev-vdW-DF2": 0.43, "RPBE": 1.15, "ωB97M-V on a cluster": 0.93}, "agreement": "The slab's 3 methods with dispersion span 0.28 eV, or 51% of r²SCAN+rVV10's value.", "zero_point_term_to_add_eV": {"r²SCAN+rVV10": 0.0}}, {"quantity": "adsorption energy", "definition": "The energy of the path's start less that of the reactants apart. It's negative where the gas binds, before it reacts. Only places near the reacting sites were searched.", "eV": {"r²SCAN+rVV10": -0.21, "HSE06-D3(BJ)": -0.21, "rev-vdW-DF2": -0.21, "RPBE": 0.1, "ωB97M-V on a cluster": -0.17}, "agreement": "The slab's 3 methods with dispersion agree on the sign, and span 0.00 eV, or 0% of r²SCAN+rVV10's value. RPBE, without dispersion, has the opposite sign to r²SCAN+rVV10.", "zero_point_term_to_add_eV": {"r²SCAN+rVV10": 0.01}}, {"quantity": "reaction energy", "definition": "The energy of the path's end less that of the reactants apart. It's negative where the step releases energy. The product is the minimum in which this path ends, and may not be the lowest.", "eV": {"r²SCAN+rVV10": -0.27, "HSE06-D3(BJ)": 0.01, "rev-vdW-DF2": -0.28, "RPBE": 0.75, "ωB97M-V on a cluster": 0.26}, "agreement": "The slab's 3 methods with dispersion lie on both sides of zero, and span 0.29 eV, or 107% of r²SCAN+rVV10's value. RPBE, without dispersion, has the opposite sign to r²SCAN+rVV10. ωB97M-V on a cluster has the opposite sign to r²SCAN+rVV10.", "zero_point_term_to_add_eV": {"r²SCAN+rVV10": 0.03}}], "rate_constants": {"about": "log₁₀ of rates in s⁻¹ over one saddle at one site, by harmonic transition-state theory. Each takes its method's energies, and r²SCAN+rVV10's quantum vibrations of the atoms that the zero-point terms cover, with those under 50 cm⁻¹ raised to that. The spread is that of the methods with dispersion. It isn't the whole error, since tunnelling, other paths, anharmonic motion and the other atoms' entropy are left out. None is given where a barrier is too low for the theory, or from a molecule that the method binds by under 3kT. They haven't been checked against measurements, and aren't rates of growth or etching.", "tables": [{"of": "From the gas over the saddle. It's for a free site and an ideal gas at 1 Torr, and holds while adsorbed molecules mostly desorb again. None is given where they would mostly fill the site.", "rates": [{"celsius": 25, "log10_per_second": {"r²SCAN+rVV10": -4.0, "HSE06-D3(BJ)": -6.8, "rev-vdW-DF2": -2.0, "RPBE": -17.8, "ωB97M-V on a cluster": -11.2}, "spread_in_decades": 9.2}, {"celsius": 250, "log10_per_second": {"r²SCAN+rVV10": -1.3, "HSE06-D3(BJ)": -2.9, "rev-vdW-DF2": -0.1, "RPBE": -9.1, "ωB97M-V on a cluster": -5.3}, "spread_in_decades": 5.2}, {"celsius": 600, "log10_per_second": {"r²SCAN+rVV10": 0.3, "HSE06-D3(BJ)": -0.6, "rev-vdW-DF2": 1.0, "RPBE": -4.3, "ωB97M-V on a cluster": -2.1}, "spread_in_decades": 3.1}]}, {"of": "From the path's start over the saddle. The molecule can desorb instead, so this doesn't rank gases by how readily they react.", "rates": [{"celsius": 25, "log10_per_second": {"r²SCAN+rVV10": 2.4, "HSE06-D3(BJ)": -0.3, "rev-vdW-DF2": 4.4, "RPBE": null, "ωB97M-V on a cluster": -4.1}, "spread_in_decades": 8.5}, {"celsius": 250, "log10_per_second": {"r²SCAN+rVV10": 6.3, "HSE06-D3(BJ)": 4.8, "rev-vdW-DF2": 7.5, "RPBE": null, "ωB97M-V on a cluster": 2.6}, "spread_in_decades": 4.9}]}, {"of": "Backwards from the path's end over the saddle.", "rates": [{"celsius": 25, "log10_per_second": {"r²SCAN+rVV10": 2.5, "HSE06-D3(BJ)": 4.4, "rev-vdW-DF2": 4.3, "RPBE": 6.0, "ωB97M-V on a cluster": 4.3}, "spread_in_decades": 1.9}, {"celsius": 250, "log10_per_second": {"r²SCAN+rVV10": 6.9, "HSE06-D3(BJ)": 8.0, "rev-vdW-DF2": 7.9, "RPBE": 8.9, "ωB97M-V on a cluster": 7.9}, "spread_in_decades": 1.1}, {"celsius": 600, "log10_per_second": {"r²SCAN+rVV10": 9.2, "HSE06-D3(BJ)": 9.9, "rev-vdW-DF2": 9.8, "RPBE": 10.4, "ωB97M-V on a cluster": 9.8}, "spread_in_decades": 0.7}]}]}, "states": {"about": "All of these are r²SCAN+rVV10's, unless a key names another method. An atom's number is its place in the cell, and a bonded neighbour is any atom within about 1.3 times the sum of the covalent radii, which at a saddle can be a mere contact. Energies count from the surface before the step, with any arriving gas far away. An imaginary wavenumber is from DFT's curvature along a direction that the optimiser's model gave, so its size is roughly a lower limit. A slab's gap and edges are those of the whole thin slab at its k-points, surface states and underside included, so they aren't the material's own. Those points omit Γ, so they can overstate even the slab's gap, and serve only to compare states. Where a molecule has no bound empty level, its LUMO is a state of its box. The dipole is the whole cell's, and is positive where its positive end is on top. Bader's charges are left out where their basins were doubtful, and on a slab with covalent bonds between like atoms, where their signs can mislead. Hirshfeld's are on another scale, and are usually several times smaller. ", "in_order": [{"state": "the surface before the step", "is": "a minimum", "bonded_neighbours_Å": {"Ge50": "Cl74 2.16, Si47 2.40, Si42 2.41, Si53 2.46"}, "hirshfeld_charges_e": {"Ge50": 0.1}, "gap_eV": {"r²SCAN+rVV10": 1.48, "HSE06-D3(BJ)": 1.89}, "band_edges_from_the_vacuum_eV": {"r²SCAN+rVV10": {"highest_filled": -6.3, "lowest_empty": -4.82}, "HSE06-D3(BJ)": {"highest_filled": -6.59, "lowest_empty": -4.69}}, "dipole_e_Å": -0.9}, {"state": "the arriving gas", "is": "a molecule of Cl₂", "lengths_Å": {"Cl81–Cl82": 1.99}, "bonded_neighbours_Å": {"Cl81": "Cl82 1.99", "Cl82": "Cl81 1.99"}, "hirshfeld_charges_e": {"Cl81": 0.0, "Cl82": 0.0}, "homo_lumo_gap_eV": {"r²SCAN+rVV10": 3.5, "HSE06-D3(BJ)": 4.8}}, {"state": "the path's start", "is": "a minimum", "energy_eV": -0.21, "lengths_Å": {"Cl81–Cl82": 2.0, "Ge50–Cl81": 4.51}, "bonded_neighbours_Å": {"Ge50": "Cl74 2.18, Si47 2.40, Si42 2.41, Si53 2.46", "Cl81": "Cl82 2.00", "Cl82": "Cl81 2.00"}, "hirshfeld_charges_e": {"Ge50": 0.1, "Cl81": -0.01, "Cl82": -0.01}, "gap_eV": {"r²SCAN+rVV10": 1.48, "HSE06-D3(BJ)": 1.89}, "dipole_e_Å": -0.96}, {"state": "the saddle", "is": "a saddle", "energy_eV": 0.34, "lengths_Å": {"Cl81–Cl82": 2.11, "Ge50–Cl81": 2.77}, "bonded_neighbours_Å": {"Ge50": "Cl74 2.18, Cl81 2.77, Si47 2.41, Si42 2.42", "Cl81": "Cl82 2.11, Si53 2.71, Ge50 2.77", "Cl82": "Cl81 2.11"}, "hirshfeld_charges_e": {"Ge50": 0.11, "Cl81": 0.03, "Cl82": -0.06}, "gap_eV": {"r²SCAN+rVV10": 1.2, "HSE06-D3(BJ)": 1.69}, "dipole_e_Å": -0.96, "other_bonds_since_the_reactants": "Si53–Cl81 formed"}, {"state": "the path's end", "is": "a minimum", "energy_eV": -0.27, "lengths_Å": {"Cl81–Cl82": 2.54, "Ge50–Cl81": 2.44}, "bonded_neighbours_Å": {"Ge50": "Cl74 2.15, Cl81 2.44, Si47 2.38, Si42 2.38", "Cl81": "Si53 2.17, Ge50 2.44", "Cl82": "none"}, "hirshfeld_charges_e": {"Ge50": 0.14, "Cl81": 0.1, "Cl82": -0.39}, "gap_eV": {"r²SCAN+rVV10": 1.2, "HSE06-D3(BJ)": 1.47}, "dipole_e_Å": -1.54, "other_bonds_since_the_reactants": "Si53–Cl81 formed, and Ge50–Si53 parted"}]}, "structures": {"about": "Positions in Å of the reacting groups and the atoms that hold them, with the vacuum along +z. The minima and saddles are r²SCAN+rVV10's. The slab is periodic in its plane, so two bonded atoms may be printed a cell apart.", "the path's start": "Si42 6.97 6.85 13.86; Si47 9.77 9.63 13.92; Ge50 8.82 7.76 15.11; Si53 10.56 6.02 15.16; Cl74 8.22 8.28 17.13; Cl81 10.54 8.40 19.23; Cl82 12.04 8.64 20.52", "the saddle": "Si42 6.97 6.80 13.80; Si47 9.79 9.63 13.92; Ge50 8.71 7.84 15.12; Si53 10.63 5.94 15.24; Cl74 7.42 8.71 16.64; Cl81 10.49 7.77 17.23; Cl82 11.12 8.37 19.16", "the path's end": "Si42 6.92 6.81 13.79; Si47 9.81 9.67 13.85; Ge50 8.55 8.04 15.03; Si53 10.94 5.64 15.18; Cl74 7.49 9.07 16.59; Cl81 9.83 6.76 16.66; Cl82 10.79 5.94 18.88"}, "notes_on_the_results": {"doubts": ["By the path's end, Ge50–Si53 parted too. The search didn't ask for that, and the energies include it."]}, "run_times": ["search for the step's paths with the learned potential PET-MAD and D3(BJ), 2 runs (82 atoms): 1,142 to 2,319 s each on 16 vCPUs (AMD EPYC).", "starts for a second search with the learned potential PET-MAD and D3(BJ), 2 runs (82 atoms): 218 to 361 s each on 8 vCPUs (AMD EPYC).", "searches for saddles and their ends with a learned potential, and not DFT, 2 runs (82 atoms): 102 to 158 s each on one shared H100.", "search for the lowest product with the learned potential PET-MAD and D3(BJ) (82 atoms): 168 s on 16 vCPUs (AMD EPYC).", "single points of a molecule or a capped cluster in HSE06-D3(BJ), ωB97M-V, r²SCAN+rVV10, in a triple-zeta basis, in PySCF, 4 runs (23 to 25 atoms): 324 to 526 s each on 16 vCPUs (AMD EPYC, Intel Xeon).", "single points of a molecule or a capped cluster in HSE06-D3(BJ), ωB97M-V, r²SCAN+rVV10, in a triple-zeta basis, in PySCF (2 atoms): 11 s on 8 vCPUs (Intel Xeon).", "search for open lines to the bond with the learned potential PET-MAD and D3(BJ) (82 atoms): 265 s on 16 vCPUs (Intel Xeon).", "search for an intact product with the learned potential PET-MAD and D3(BJ) (82 atoms): 363 s on 16 vCPUs (AMD EPYC)."]}